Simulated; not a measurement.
{"formula": "Cu3(PO4)2", "space_group": "R3", "property": "relaxed structure and formation energy", "method": {"name": "r²SCAN", "program": "dft", "known_error": "On oxides and halides in our tests, it missed measured formation enthalpies by 0.07 eV per atom and volumes by 1% on average. Its competing phases and elements may have used any of our builds. Put on one zero, their energies agreed within 0.13 meV per atom in nine of ten, but about one magnetic run in fifty ended in another state."}, "notes": ["A learned potential took the relaxation's first steps, and DFT finished it. No distortion of lower symmetry was looked for, except any that an order of spins or orbitals brings, so the crystal may be unstable against one.", "The hull is built from a list of measured and predicted phases of these elements, in the same method. Most of those were relaxed by a learned potential and then loosely by DFT, which in a few left the potential's cell as it was.", "In our tests the cohesive energies of 22 transition metals missed by 0.4 eV per atom on average, and a compound carries its elements' errors in proportion.", "A label such as P1 counts that element's sites, in the structure's order.", "The formation energy is relative to fcc Cu, black P (measured enthalpies usually start from red P or else from white P, which lies higher) and O₂ molecules.", "Its gap is called direct or indirect in the zone of the magnetic cell, which is twice as large as the crystal's primitive cell and folds its bands.", "r²SCAN can choose the wrong magnetic order, or give one to a crystal that really has none."], "caution": "Some of these results are doubtful; see the notes after them.", "values": {"formation_energy_eV_per_atom": -1.581, "energy_above_hull_meV_per_atom": 86, "cohesive_energy_eV_per_atom": 4.75, "band_gap_eV": 1.22, "gap_is_direct": false, "least_direct_gap_eV": 1.29, "density_g_per_cm3": 4.11, "volume_Å3_per_atom": 11.84, "magnetic_order": "antiferromagnetic", "kind_of_order_is_decided_in_this_method": true, "net_moment_μB_per_formula_unit": 0.0, "dimensions_of_bonding": 3, "is_polar": true, "nearest_neighbours_Å": {"P–O": 1.47, "Cu–O": 1.9}, "neighbours": {"Cu": "4 O at 1.90 to 2.06 Å [CuO₄, with angles of 89 to 156°]", "P1 and P2": "4 O at 1.47 to 1.65 Å", "O1": "1 P at 1.47 Å", "O2": "1 P at 1.65 Å and 3 Cu at 2.06 Å", "O3": "1 P at 1.58 Å and 2 Cu at 1.93 and 1.97 Å", "O4": "1 P at 1.52 Å and 1 Cu at 1.90 Å (P–O–Cu 120°)"}, "shortest_distances_of_other_pairs_Å": {"Cu–Cu": 3.27}, "lowest_mixture_of_other_formulas": [{"formula": "Cu4O(PO4)2", "space_group": "Pnma", "share_of_atoms": 0.577, "formation_energy_eV_per_atom": -1.539, "structure_is_from": "the Materials Project"}, {"formula": "Cu2P2O7", "space_group": "C2/c", "share_of_atoms": 0.423, "formation_energy_eV_per_atom": -1.811, "structure_is_from": "the Materials Project"}], "energy_above_that_mixture_meV_per_atom": 73}, "measured": ["Measured on Cu3(PO4)2 (P-1): formation enthalpy -2231.4 kJ/mol, or -1.779 eV/atom (298 K).", "Measured on Cu3(PO4)2 (P-1): formation enthalpy -2231.4 kJ/mol (298 K).", "Measured on Cu3P2O8 (P-1): volume 10.82 Å³/atom (diffraction)."], "structure": {"cell": {"a": 7.554, "c": 9.344}, "sites": [["Cu", "9b", 0.003, 0.7449, 0], ["P", "3a", 0, 0, 0.2551], ["P", "3a", 0, 0, 0.7494], ["O", "3a", 0, 0, 0.4126], ["O", "3a", 0, 0, 0.9264], ["O", "9b", 0.1922, 0.7444, 0.8556], ["O", "9b", 0.2052, 0.7619, 0.3739]], "relaxed_in": "r²SCAN", "before_relaxation": {"source": "a guess, made by putting other elements into another crystal's structure, and relaxing or resizing it with learned potentials", "space_group": "R3", "cell": {"a": 7.515, "c": 9.388}, "sites": [["Cu", "9b", 0.0019, 0.7463, 0], ["P", "3a", 0, 0, 0.2562], ["P", "3a", 0, 0, 0.7503], ["O", "3a", 0, 0, 0.413], ["O", "3a", 0, 0, 0.9289], ["O", "9b", 0.1884, 0.7418, 0.857], ["O", "9b", 0.2071, 0.7654, 0.3758]]}}, "notes_on_the_results": {"notes": ["Through its 4 O, Cu shares corners with 4 Cu (Cu–O–Cu 109 to 114°) and 4 P. Through its 4 O, each P shares corners with 6 Cu.", "The crystal lies 86 meV per atom above another structure of this formula, one from the Materials Project in space group P-1. That structure has a formation energy of −1.667 eV per atom and 10.9 Å³ per atom, and is listed with 13 atoms in its primitive cell. On its own mesh of k-points, that structure's gap is 1.3 eV in r²SCAN (a full calculation may find another magnetic order, and a gap that differs by about 1 eV). The Materials Project or the COD lists a sample in that space group.", "The relaxed crystal is itself among the listed phases, one built by analogy with a form of Ag₃P₂O₈.", "Without a U, the gap in r²SCAN of a compound with moments on an open d shell can be several times too narrow."]}, "run_times": {"relaxation_and_ground_state": ["The learned potential PET-MAD, first guess at the structure, which DFT may not use (13 atoms): 19 s on 4 vCPUs (AMD EPYC).", "r²SCAN single point, 7 runs: from 4 s (13 atoms, 54 k-points, light settings) to 25 s (13 atoms, 128 k-points, spin-polarised, light settings) on 4 vCPUs, summing to 1.9 min.", "r²SCAN single point, 10 runs (spin-polarised): from 8 s (26 atoms, 40 k-points, light settings) to 52 s (26 atoms, 128 k-points) on 16 vCPUs, summing to 3.6 min.", "r²SCAN relaxation, 2 runs (13 atoms, spin-polarised): 11 s (54 k-points, 7 steps) and 61 s (256 k-points, 5 steps) on 16 vCPUs.", "r²SCAN single point with band energies, 2 runs (26 atoms, 128 k-points, spin-polarised): 70 s (bands at 37 k-points) and 1.9 min (bands at 110 k-points) on 16 vCPUs (Intel Xeon).", "Together these used 2.2 vCPU-hours."]}}